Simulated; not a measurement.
{"formula": "Ca3Ga2Ge3O12", "space_group": "Ia-3d", "property": "orbital make-up of the electronic states", "method": {"name": "r²SCAN, with Löwdin's projections of the states", "program": "our DFT code", "known_error": "In our tests on 61 crystals, our DFT code and VASP agreed within 0.05 eV on a centre and 1 point on a share nine times in ten, but another choice of orbitals often changes a share by 10 to 60% of itself, and typically moves a centre by 0.1 eV, or by 0.3 for an early metal's d and 0.7 for a metal's p."}, "notes": ["Our DFT code projects the states on free atoms' orbitals, made orthogonal by Löwdin's method, and our own script averages over energy, so counts and shares are approximate.", "A shell's centre is the mean energy of the middle 80% of its filled states, over all its element's atoms, and its marks are the means around their 10% and 90% points. Its count includes its share of the bonds, so a formally empty shell has one too.", "What a shell has below the lowest energy that is counted, as in the 2s bands of N, O and F, is left out, so its count can be short.", "Energies are from the valence-band top, and states are counted down to −12 eV, or −17 for Ga 4s and Ge 4s. A shell may have gaps between its marks, so its centre is a mean and needn't be a level. Weight in a distant band can pull a mark far out, and the centre too.", "The shares of the highest filled and the lowest empty state are means over any states that are degenerate with them. Those within 0.3 eV can differ, since a flatter band nearby can outweigh that state.", "The empty d shell of Ca is projected on for the shares, and not for the counts.", "The d shell of Ca is wide enough to take in part of the neighbours' states, so its weight in the filled states can be too high.", "The remaining notes are on the crystal's structure and ground state.", "The gap in r²SCAN is typically 20 to 30% too narrow, by our tests."], "caution": "Some of these results are doubtful; see the notes after them.", "structure": {"cell": {"a": 12.254}, "sites": [["Ca", "24c", 0.125, 0, 0.25], ["Ga", "16a", 0, 0, 0], ["Ge", "24d", 0.375, 0, 0.25], ["O", "96h", 0.0335, 0.0503, 0.6507]], "relaxed_in": "r²SCAN", "starting_structure": "a measured one from the Crystallography Open Database"}, "values": {"filled_shells": {"Ga 4s": {"electrons_per_atom": 0.5, "centre_eV": -5.75, "lower_mark_eV": -7.5, "upper_mark_eV": -3.1}, "Ga 4p": {"electrons_per_atom": 0.8, "centre_eV": -3.56, "lower_mark_eV": -5.9, "upper_mark_eV": -1.8}, "Ge 4s": {"electrons_per_atom": 0.6, "centre_eV": -6.63, "lower_mark_eV": -8.0, "upper_mark_eV": -4.8}, "Ge 4p": {"electrons_per_atom": 1.0, "centre_eV": -3.54, "lower_mark_eV": -5.0, "upper_mark_eV": -2.0}, "O 2p": {"electrons_per_atom": 5.1, "centre_eV": -1.84, "lower_mark_eV": -5.0, "upper_mark_eV": -0.3}}, "shares_within_0.3_eV_of_the_valence_band_top_percent": {"O 2p": 96, "Ca 3d": 2, "the rest": 2}, "shares_within_0.3_eV_of_the_conduction_band_bottom_percent": {"Ge 4s": 23, "O 2p": 12, "Ga 4s": 11, "Ca 3d": 3, "the rest": 50}, "shares_of_the_highest_filled_state_percent": {"O 2p": 97, "Ca 3d": 2, "the rest": 2}, "shares_of_the_lowest_empty_state_percent": {"Ge 4s": 23, "Ga 4s": 11, "O 2p": 9, "Ca 3d": 3, "the rest": 54}}, "ground_state": {"method": "r²SCAN", "program": "our DFT code", "energy_above_hull_meV_per_atom": 0, "magnetic_order": "none"}, "notes_on_the_results": {"notes": ["The rest of the states lies in shells that aren't named, such as most elements' outer s, or in no orbital, as between the atoms. At the conduction-band bottom it is so large that the named shells are a poor description. Most metals' empty p shells aren't projected on, so their neighbours' counts and shares take in part of that weight."]}, "run_times": {"this_property": ["Our DFT code, r²SCAN single point with density of states, 2 runs (80 atoms, 3×3×3 k-mesh, 7×7×7 k-mesh for the density of states): 1.8 to 2.0 min each on 16 vCPUs (AMD EPYC).", "Of these, the runs added for the analysis of the shells (methods run: r²SCAN) used 28 vCPU-minutes.", "Of these, the runs added for the analysis of the band edges (methods run: r²SCAN) used 33 vCPU-minutes.", "A calculation may also rest on runs that weren't added for it."]}}